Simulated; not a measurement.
{"formula": "Co3Ni", "space_group": "Cmmm", "property": "plasma frequency and Fermi velocity", "method": {"name": "r²SCAN", "program": "The DFT code and BoltzTraP2 26.3.1", "known_error": "In our tests on 28 metals, its plasma frequencies missed the measured ones by 13% in the median and were mostly too high, most of all in the magnets Fe and FeSn, at 1.7 and 2.6 times the measured."}, "notes": ["BoltzTraP2 interpolated the bands from 1995 irreducible k-points. The sums over the Fermi surface are at 300 K, without spin–orbit coupling. The plasma frequency is Drude's, unscreened. All electrons are taken to have one mean free path λ, which isn't calculated. Correlations that make electrons heavier are left out.", "These are the figures of the magnetic order that is given, and can change much with that order.", "The remaining notes are on the crystal's structure and ground state.", "r²SCAN puts the magnetic metals Cr, Fe and Co too low in energy beside many of their compounds, so one that has been made can seem unstable, most of all where that element is among its competing phases.", "r²SCAN can give a metal moments that are too large, or that the real one lacks, and can choose the wrong order."], "caution": "The crystal's structure or ground state is in some doubt; see the notes after the results.", "values": {"plasma_frequency_eV": 7.18, "rms_fermi_velocity_1e5_m_per_s": 5.05, "resistivity_times_mean_free_path_1e-16_ohm_m2": 6.66, "lowest_plasma_frequency_eV": 6.95, "highest_plasma_frequency_eV": 7.54, "resistivity_times_mean_free_path_along_best_axis_1e-16_ohm_m2": 5.53, "resistivity_times_mean_free_path_along_worst_axis_1e-16_ohm_m2": 7.59, "spin_polarisation_of_current_percent": 55}, "structure": {"cell": {"a": 4.973, "b": 6.959, "c": 2.474}, "sites": [["Co", "2a", 0, 0, 0], ["Co", "4f", 0.25, 0.25, 0.5], ["Ni", "2b", 0.5, 0, 0]], "relaxed_in": "r²SCAN", "starting_structure": "a calculated one from the Alexandria database"}, "ground_state": {"method": "r²SCAN", "program": "dft", "energy_above_hull_meV_per_atom": 32, "magnetic_order": "ferromagnetic"}, "notes_on_the_results": {"notes": ["The plasma frequency is 7.54 eV along c, 7.04 along b and 6.95 along a, with a root mean square of 7.18.", "The resistivity times λ is 5.53 × 10⁻¹⁶ Ω m² along c, 7.24 along b and 7.59 along a, with a harmonic mean of 6.66.", "The mean plasma frequency is 6.32 eV for the majority spin and 3.41 eV for the minority spin, which add in squares. In these sums the two spins have 0.13 and 0.70 states per eV and atom, with root-mean-square velocities of 11.3 and 2.61 × 10⁵ m/s. With one relaxation time, the current's spin polarisation is 55%, in favour of the majority spin.", "The remaining notes are on the crystal's structure and ground state.", "The crystal lies 32 meV per atom above another structure of this formula, one from the Materials Project in space group P6_3/mmc."]}, "run_times": {"this_property": ["r²SCAN single point with band energies, 7 runs (4 atoms, 5,040 k-points, spin-polarised): from 12 s (bands at 312 k-points) to 37 s (bands at 665 k-points) on 16 vCPUs, summing to 2.1 min.", "BoltzTraP2, band interpolation and Boltzmann transport, 3 runs (4 atoms, 13 bands): from 29 s (686 irreducible k-points) to 45 s (312 irreducible k-points) on 4 vCPUs (Intel Xeon), summing to 1.9 min.", "Together these used 41 vCPU-minutes."]}}